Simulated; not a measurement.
{"material": "amorphous Hf₀.₉Al₀.₁O₁.₁₉N₀.₅₁ on 4H-SiC", "family": "amorphous insulators on GaN and silicon carbide", "design": {"channel": "4H-SiC", "host": "Hf", "guest": "Al", "share": 0.1, "nitrogen": 0.3}, "what": "one cell of amorphous Hf₀.₉Al₀.₁O₁.₁₉N₀.₅₁", "formula": "Al4Hf35N20O46", "method": "Quenched from the melt with the learned potential PET-MAD, which also gave the vibrations, and relaxed with its cell in r²SCAN (our DFT code). The gap with vibrations is from one snapshot, so its difference from the gap at rest is noisy. A gap is at Γ. It passes over one filled level for every 20 anions, and up to as many empty ones that are spread over fewer than ten atoms. The optical permittivity is from r²SCAN in VASP.", "check_against_measurements": {"summary": "Barriers for holes were compared with 18 photoemission values from three groups, mostly of simple oxides on GaN. A change of insulator within one group's values was 0.63 eV off, against 1.03 eV for predicting no change, but among the metal oxides alone it was hardly better than predicting no change. Barriers for electrons failed the same check (1.6 eV off, no better than no change), and oxynitrides, the interface's own dipole and the other properties are unchecked.", "properties": {"barrier for holes": {"bar": "missed, with an error in a change of 0.63 eV, where 0.5 was allowed and predicting no change gives 1.03", "least_change_taken_as_resolved": "0.65 eV"}}, "failed": {"barrier for electrons": "an error in a change of 1.63 eV, against a bar of 0.50 and 1.60 for predicting no change"}}, "known_limit": "Against 12 measured cases on GaN and SiC, ten of this method's conduction edges were within about 0.8 eV, as often high as low. MgO's was about 3 eV too low, and that of an oxide of Al and Ti 1.5 eV too high. So a change in the barrier for electrons between insulators was no better than predicting none.", "caveats": ["By our own rule, a cell is partly crystallised if its cations' strongest Bragg peak is over half a perfect crystal's. Glassy ones have 0.15 to 0.4 of it, and some lie between.", "The hybrid's gaps of these glasses can miss those of real films by about 2 eV either way. Silica's is 9.9 eV against a measured 8.9 (Afanas'ev and Stesmans, 2000), and MgO's barriers on GaN are 2.3 eV for holes and 0.1 for electrons, against a measured 1.2 and 2.8 (Supardan and colleagues, 2019)."], "quench_ps": 14.1, "partly_crystallised": false, "density_g_cm3": 9.102, "optical_permittivity_zz": 4.974, "gap_ev": {"r2scan": 3.285, "hse06": 4.131, "dielectric_dependent_pbe0": 4.48, "dielectric_dependent_pbe0_with_vibrations": 4.331}, "cations": {"Al": {"anions_around": 4.0, "median_bond_angstrom": 1.781}, "Hf": {"anions_around": 6.2, "median_bond_angstrom": 2.146}}, "largest_force_left_ev_angstrom": 0.054, "structure_from_learned_potential": {"lattice_angstrom": [[11.06, 0.0, 0.0], [0.0, 11.06, 0.0], [0.0, 0.0, 11.06]], "sites_fractional": [["O", 0.8244, 0.3977, 0.7018], ["O", 0.2245, 0.3394, 0.8719], ["O", 0.5605, 0.8987, 0.0576], ["O", 0.7782, 0.2329, 0.4896], ["N", 0.5572, 0.0323, 0.83], ["N", 0.5374, 0.8361, 0.6814], ["Hf", 0.5092, 0.7343, 0.156], ["Hf", 0.5899, 0.0265, 0.6374], ["Hf", 0.8642, 0.0161, 0.2326], ["O", 0.493, 0.3419, 0.6948], ["Hf", 0.1038, 0.4634, 0.7747], ["O", 0.6858, 0.7067, 0.1548], ["N", 0.9848, 0.4094, 0.9232], ["Hf", 0.3063, 0.4906, 0.2468], ["Hf", 0.8664, 0.5539, 0.5917], ["O", 0.2929, 0.3151, 0.5132], ["Hf", 0.1996, 0.9399, 0.7592], ["O", 0.2646, 0.8212, 0.1563], ["N", 0.7653, 0.9834, 0.6639], ["O", 0.7722, 0.0159, 0.0464], ["Hf", 0.5869, 0.0927, 0.1055], ["Hf", 0.4922, 0.863, 0.8754], ["Hf", 0.7164, 0.7863, 0.7253], ["O", 0.706, 0.4676, 0.5039], ["N", 0.9427, 0.4142, 0.4654], ["N", 0.4359, 0.6773, 0.9926], ["Hf", 0.489, 0.7907, 0.5013], ["O", 0.1368, 0.3923, 0.2753], ["O", 0.2274, 0.5865, 0.3873], ["N", 0.0481, 0.6252, 0.1803], ["Al", 0.2987, 0.6454, 0.746], ["O", 0.8271, 0.7521, 0.5712], ["O", 0.4953, 0.3891, 0.4441], ["N", 0.8675, 0.6563, 0.9813], ["Hf", 0.6269, 0.3011, 0.5645], ["N", 0.5339, 0.1547, 0.4907], ["Hf", 0.3879, 0.4507, 0.5949], ["N", 0.9144, 0.1889, 0.2717], ["O", 0.6848, 0.0287, 0.2585], ["Al", 0.7929, 0.7688, 0.4145], ["N", 0.0042, 0.1012, 0.5502], ["O", 0.7306, 0.6044, 0.7258], ["O", 0.0546, 0.0058, 0.1938], ["Hf", 0.039, 0.5341, 0.3596], ["Hf", 0.5339, 0.2324, 0.854], ["Hf", 0.3195, 0.2958, 0.0282], ["Al", 0.5747, 0.0446, 0.3696], ["N", 0.4468, 0.0648, 0.2626], ["O", 0.2598, 0.7704, 0.6606], ["N", 0.3808, 0.3283, 0.2072], ["Hf", 0.3081, 0.9406, 0.3056], ["O", 0.3274, 0.8738, 0.4742], ["Hf", 0.979, 0.7483, 0.8585], ["Hf", 0.0719, 0.2238, 0.8855], ["O", 0.9048, 0.1692, 0.8093], ["O", 0.2716, 0.0612, 0.6537], ["O", 0.2438, 0.5128, 0.0781], ["O", 0.1905, 0.6195, 0.8605], ["N", 0.082, 0.297, 0.6883], ["O", 0.0343, 0.643, 0.5121], ["O", 0.1326, 0.8343, 0.3569], ["O", 0.4377, 0.5717, 0.7622], ["Hf", 0.7652, 0.0632, 0.851], ["Hf", 0.2557, 0.7027, 0.0102], ["O", 0.7054, 0.47, 0.2538], ["O", 0.6231, 0.2515, 0.1908], ["O", 0.4486, 0.6086, 0.5087], ["O", 0.2331, 0.5313, 0.648], ["Hf", 0.5667, 0.4074, 0.1266], ["O", 0.9158, 0.4365, 0.1978], ["Hf", 0.8242, 0.5075, 0.8656], ["Hf", 0.0955, 0.1811, 0.2426], ["N", 0.8393, 0.8725, 0.8572], ["Hf", 0.1896, 0.7294, 0.4936], ["O", 0.6364, 0.7518, 0.8903], ["O", 0.8675, 0.6446, 0.3479], ["O", 0.6684, 0.1953, 0.7133], ["O", 0.4304, 0.1543, 0.9987], ["Hf", 0.0654, 0.437, 0.0895], ["O", 0.0913, 0.8042, 0.9904], ["N", 0.9669, 0.5912, 0.7495], ["Hf", 0.8282, 0.336, 0.3431], ["N", 0.1287, 0.2521, 0.0731], ["Hf", 0.5895, 0.5421, 0.385], ["O", 0.0417, 0.8664, 0.6977], ["O", 0.3092, 0.8478, 0.8776], ["O", 0.6731, 0.2029, 0.9581], ["O", 0.4526, 0.8156, 0.3048], ["O", 0.864, 0.9125, 0.3954], ["Hf", 0.9209, 0.9452, 0.576], ["Hf", 0.9113, 0.2477, 0.6324], ["Hf", 0.7537, 0.8255, 0.0187], ["Hf", 0.393, 0.222, 0.3653], ["O", 0.8843, 0.8311, 0.1627], ["Al", 0.51, 0.5461, 0.9064], ["O", 0.1361, 0.0588, 0.872], ["O", 0.6027, 0.9301, 0.4729], ["N", 0.228, 0.1241, 0.3712], ["O", 0.6634, 0.5003, 0.9718], ["Hf", 0.1753, 0.1758, 0.5586], ["Hf", 0.0687, 0.8119, 0.1808], ["O", 0.643, 0.7125, 0.4144], ["Hf", 0.8452, 0.6082, 0.1665], ["N", 0.467, 0.3891, 0.9598], ["N", 0.4803, 0.5573, 0.2265]]}, "structure_after_r2scan": {"lattice_angstrom": [[11.417, -0.111, 0.021], [-0.111, 11.009, -0.135], [0.021, -0.135, 10.702]], "sites_fractional": [["O", 0.8148, 0.3876, 0.6937], ["O", 0.2133, 0.3543, 0.8818], ["O", 0.5684, 0.8937, 0.0689], ["O", 0.7823, 0.2263, 0.4859], ["N", 0.5781, 0.0316, 0.8561], ["N", 0.537, 0.8383, 0.6875], ["Hf", 0.5196, 0.7273, 0.1619], ["Hf", 0.5916, 0.0245, 0.6408], ["Hf", 0.8575, 0.022, 0.2276], ["O", 0.5066, 0.3414, 0.7037], ["Hf", 0.1081, 0.4652, 0.7694], ["O", 0.6935, 0.7085, 0.164], ["N", 0.9826, 0.4111, 0.9229], ["Hf", 0.3108, 0.5037, 0.2552], ["Hf", 0.8685, 0.5575, 0.5809], ["O", 0.3077, 0.3051, 0.5134], ["Hf", 0.2051, 0.9401, 0.763], ["O", 0.2467, 0.8349, 0.1554], ["N", 0.7629, 0.9797, 0.6567], ["O", 0.7741, 0.0206, 0.0403], ["Hf", 0.5778, 0.0851, 0.1073], ["Hf", 0.4964, 0.8605, 0.8808], ["Hf", 0.7136, 0.7832, 0.7183], ["O", 0.7188, 0.458, 0.488], ["N", 0.9489, 0.4079, 0.4691], ["N", 0.4369, 0.6836, 0.9934], ["Hf", 0.4654, 0.7857, 0.5072], ["O", 0.1459, 0.4016, 0.2803], ["O", 0.2209, 0.6125, 0.3844], ["N", 0.0341, 0.6309, 0.1854], ["Al", 0.3059, 0.6347, 0.7381], ["O", 0.8357, 0.756, 0.5717], ["O", 0.5103, 0.3836, 0.4503], ["N", 0.8598, 0.655, 0.9777], ["Hf", 0.6412, 0.3003, 0.573], ["N", 0.5437, 0.1533, 0.4994], ["Hf", 0.4014, 0.4415, 0.5992], ["N", 0.9128, 0.1933, 0.267], ["O", 0.6837, 0.0323, 0.2585], ["Al", 0.7835, 0.768, 0.4155], ["N", 0.0105, 0.1012, 0.538], ["O", 0.7361, 0.6024, 0.7165], ["O", 0.0431, 0.0121, 0.1881], ["Hf", 0.0455, 0.5361, 0.358], ["Hf", 0.5386, 0.2355, 0.865], ["Hf", 0.3144, 0.2902, 0.0279], ["Al", 0.5741, 0.0429, 0.3716], ["N", 0.4481, 0.0529, 0.2615], ["O", 0.2917, 0.7619, 0.6503], ["N", 0.3709, 0.3336, 0.2066], ["Hf", 0.3037, 0.9463, 0.3033], ["O", 0.3167, 0.8832, 0.4733], ["Hf", 0.9718, 0.7394, 0.8579], ["Hf", 0.0651, 0.2259, 0.881], ["O", 0.9049, 0.1738, 0.8033], ["O", 0.2759, 0.0639, 0.6605], ["O", 0.241, 0.5383, 0.0909], ["O", 0.1965, 0.6261, 0.8533], ["N", 0.0899, 0.2943, 0.685], ["O", 0.0317, 0.6414, 0.5154], ["O", 0.1145, 0.8497, 0.3625], ["O", 0.4409, 0.5678, 0.7598], ["Hf", 0.7746, 0.0591, 0.8442], ["Hf", 0.2607, 0.7157, 0.0075], ["O", 0.709, 0.4607, 0.2365], ["O", 0.5815, 0.2425, 0.2337], ["O", 0.4515, 0.597, 0.5018], ["O", 0.243, 0.5147, 0.6451], ["Hf", 0.5637, 0.388, 0.1269], ["O", 0.9257, 0.4356, 0.203], ["Hf", 0.8193, 0.4974, 0.8578], ["Hf", 0.0906, 0.1817, 0.2446], ["N", 0.8438, 0.8703, 0.8471], ["Hf", 0.1696, 0.7539, 0.5043], ["O", 0.64, 0.7516, 0.8891], ["O", 0.8531, 0.6352, 0.3597], ["O", 0.67, 0.1914, 0.7282], ["O", 0.4215, 0.1505, 0.9945], ["Hf", 0.0714, 0.4406, 0.0875], ["O", 0.0904, 0.8003, 0.9825], ["N", 0.9658, 0.5824, 0.746], ["Hf", 0.8277, 0.3399, 0.3402], ["N", 0.1243, 0.2536, 0.0737], ["Hf", 0.5953, 0.5389, 0.385], ["O", 0.0702, 0.859, 0.6592], ["O", 0.3162, 0.8618, 0.8845], ["O", 0.6495, 0.2389, 0.0056], ["O", 0.4369, 0.7985, 0.3046], ["O", 0.8515, 0.9145, 0.3943], ["Hf", 0.9236, 0.9464, 0.5695], ["Hf", 0.9239, 0.2571, 0.6111], ["Hf", 0.755, 0.8243, 0.0184], ["Hf", 0.4086, 0.2239, 0.3576], ["O", 0.8836, 0.8359, 0.1587], ["Al", 0.5073, 0.5428, 0.9084], ["O", 0.1232, 0.056, 0.866], ["O", 0.5797, 0.9239, 0.4724], ["N", 0.2332, 0.1239, 0.3617], ["O", 0.6564, 0.4948, 0.9518], ["Hf", 0.1845, 0.1708, 0.5546], ["Hf", 0.0609, 0.8197, 0.1795], ["O", 0.6377, 0.7118, 0.4312], ["Hf", 0.845, 0.6025, 0.1687], ["N", 0.4555, 0.3892, 0.9621], ["N", 0.4904, 0.5489, 0.224]]}, "run_times": ["r²SCAN and HSE06 on the channel's crystal in our DFT code (8 atoms): 8 s on 16 vCPUs (Intel Xeon).", "melt, quench and vibrations of the glass with PET-MAD, 6 runs (105 atoms): 884 to 3,028 s each on 4 vCPUs (AMD EPYC, Intel Xeon).", "r²SCAN relaxation of the glass in our DFT code, 6 runs (105 atoms): 165 to 512 s each on 16 vCPUs (AMD EPYC, Intel Xeon).", "levels of the glass in our DFT code, once with HSE06 and twice with dielectric-dependent PBE0, 6 runs (105 atoms): 536 to 952 s each on 16 vCPUs (AMD EPYC, Intel Xeon).", "melt and quench of the insulator on the channel with PET-MAD, 10 runs (278 atoms): 1,070 to 1,965 s each on 16 vCPUs (AMD EPYC, Intel Xeon).", "r²SCAN relaxation of the stack in our DFT code, 10 runs (374 atoms): 221 to 804 s each on 16 vCPUs (AMD EPYC, Intel Xeon)."]}